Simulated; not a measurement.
{"formula": "V2WCr2", "space_group": "Cmcm", "property": "orbital make-up of the electronic states", "method": {"name": "r²SCAN, with Löwdin's projections of the states", "program": "our DFT code", "known_error": "In our tests on 61 crystals, our DFT code and VASP agreed within 0.05 eV on a centre and 1 point on a share nine times in ten, but another choice of orbitals often changes a share by 10 to 60% of itself, and typically moves a centre by 0.1 eV, or by 0.3 for an early metal's d and 0.7 for a metal's p."}, "notes": ["Our DFT code projects the states on free atoms' orbitals, made orthogonal by Löwdin's method, and our own script averages over energy, so counts and shares are approximate.", "A shell's centre is the mean energy of the middle 80% of its filled states, over all its element's atoms, and its marks are the means around their 10% and 90% points. Its count includes its share of the bonds, so a formally empty shell has one too.", "Energies are from the Fermi level, and states are counted down to −17 eV. A shell may have gaps between its marks, so its centre is a mean and needn't be a level. Weight in a distant band can pull a mark far out, and the centre too.", "Densities of states are of both spins, and are converged to about 5%, except beside narrow peaks and in dips. Those at the Fermi level are averaged over about 0.1 eV, so beside a steep edge they take in its tail.", "The rest of the states lies in shells that aren't named, such as most elements' outer s, or in no orbital, as between the atoms. Most metals' empty p shells aren't projected on, so their neighbours' counts and shares take in part of that weight.", "These states are calculated without spin–orbit coupling, which would split W 5d.", "The remaining notes are on the crystal's structure and ground state.", "r²SCAN puts the magnetic metals Cr, Fe and Co too low in energy beside many of their compounds, so one that has been made can seem unstable, most of all where that element is among its competing phases.", "r²SCAN can give a metal moments that are too large, or that the real one lacks, and can choose the wrong order."], "values": {"filled_shells": {"V 3d": {"electrons_per_atom": 3.9, "centre_eV": -1.56, "lower_mark_eV": -3.4, "upper_mark_eV": -0.3}, "W 5d": {"electrons_per_atom": 5.0, "centre_eV": -2.57, "lower_mark_eV": -4.1, "upper_mark_eV": -0.8}, "Cr 3d": {"electrons_per_atom": 5.2, "centre_eV": -1.71, "lower_mark_eV": -3.6, "upper_mark_eV": -0.5}}, "states_at_the_fermi_level_per_eV_per_atom": 0.74, "mean_states_per_eV_per_atom_in_ranges_from_the_fermi_level": {"−1.5 to 0 eV": 1.52, "−0.3 to 0 eV": 1.02, "0 to 0.3 eV": 0.54, "0 to 1.5 eV": 0.56}, "shares_at_the_fermi_level_percent": {"V 3d": 43, "Cr 3d": 32, "W 5d": 9, "the rest": 16}, "states_at_the_fermi_level_per_eV_per_atom_of_its_element": {"V 3d": 0.79, "W 5d": 0.35, "Cr 3d": 0.59}}, "structure": {"cell": {"a": 2.968, "b": 20.989, "c": 4.218}, "sites": [["V", "4c", 0, 0.0488, 0.25], ["V", "4c", 0, 0.2474, 0.25], ["W", "4c", 0, 0.8519, 0.25], ["Cr", "4c", 0, 0.4518, 0.25], ["Cr", "4c", 0, 0.6489, 0.25]], "relaxed_in": "r²SCAN", "starting_structure": "a calculated one from the Alexandria database"}, "ground_state": {"method": "r²SCAN", "program": "our DFT code", "energy_above_hull_meV_per_atom": 67, "magnetic_order": "ferrimagnetic"}, "notes_on_the_results": {"notes": ["Within 1.5 eV of the Fermi level the density of states, per eV and atom and averaged over about 0.1 eV, is highest (1.84) at −0.75 eV. It stays above half of that from −2.38 to −0.08 eV, which reaches beyond those 1.5 eV. Within 1.5 eV of the Fermi level it is lowest (0.33) at +0.60 eV."]}, "run_times": {"this_property": ["Our DFT code, r²SCAN single point with density of states (10 atoms, 1,296 k-points, 7,744-point k-mesh for the density of states, spin-polarised): 3.6 min on 16 vCPUs (AMD EPYC)."]}}